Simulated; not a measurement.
{"material": "amorphous Bi₄₄Te₅₆ oxide", "nominal_atomic_percent": {"Bi": 15.83, "O": 64.03, "Te": 20.14}, "how_its_cells_were_made": "The learned potential PET-MAD-S 1.6 cooled 6 melts of about 101 atoms (starting temperature 3200 to 4200 K) at 71 to 92 K/ps, with its pressure corrected to DFT's, to 45% of their starting temperature, and then to 300 K in a few ps. VASP, in r²SCAN+rVV10 without spin, then relaxed each glass's atoms and volume at 0 K. Springs kept the hot anions from pairing. So fast a quench leaves more disorder than a real glass has, and the composition may really crystallise or unmix.", "cell": "Number 1 of 6. One cell's values scatter about the glass's.", "atoms_in_the_cell": {"Bi": 16, "O": 64, "Te": 20}, "structure": {"method": "A learned potential's quench, last relaxed in r²SCAN+rVV10 by our DFT code.", "cubic_cell_side_angstrom": 11.891, "positions_angstrom": {"Bi": [[7.5, 0.94, 3.55], [4.68, 0.13, 5.69], [1.16, 3.56, 4.86], [3.99, 5.47, 2.56], [9.99, 6.21, 5.37], [2.5, 9.12, 8.14], [1.03, 5.56, 8.25], [10.65, 8.2, 8.46], [6.89, 6.92, 3.58], [8.83, 9.61, 1.38], [6.7, 1.6, 8.89], [2.41, 7.91, 4.78], [4.41, 9.69, 2.19], [1.24, 7.72, 11.55], [6.49, 3.8, 5.55], [10.02, 1.67, 6.52]], "O": [[2.12, 9.77, 3.76], [0.54, 0.68, 9.82], [1.63, 7.16, 1.75], [6.62, 10.83, 5.18], [2.12, 5.87, 11.09], [3.09, 6.46, 8.28], [2.57, 10.21, 1.19], [10.72, 0.0, 7.75], [11.75, 9.92, 9.44], [10.22, 3.04, 8.25], [5.67, 5.19, 3.94], [6.0, 1.81, 2.06], [11.69, 7.43, 3.84], [11.53, 6.95, 10.14], [11.27, 4.74, 4.47], [4.95, 11.15, 0.48], [8.63, 5.65, 3.5], [7.94, 0.51, 7.1], [1.93, 11.19, 7.46], [3.43, 8.97, 6.32], [0.34, 11.28, 0.37], [6.72, 8.93, 1.59], [9.02, 1.93, 2.04], [8.83, 4.44, 6.19], [10.56, 5.79, 7.59], [5.13, 7.74, 9.29], [11.0, 1.85, 3.98], [4.14, 7.54, 3.61], [8.52, 7.33, 0.91], [7.59, 10.94, 11.03], [2.26, 3.61, 9.81], [7.76, 2.92, 10.58], [11.14, 7.57, 0.72], [5.93, 1.76, 5.02], [8.99, 10.16, 8.85], [7.23, 6.67, 5.82], [5.72, 5.69, 7.8], [1.69, 4.8, 6.42], [3.42, 0.93, 9.82], [7.89, 3.17, 3.94], [10.24, 8.78, 6.0], [7.51, 3.08, 7.69], [6.43, 10.36, 8.15], [1.8, 5.3, 3.52], [5.03, 3.15, 9.4], [9.02, 9.07, 3.48], [9.24, 8.15, 10.42], [4.94, 1.4, 7.55], [4.4, 8.15, 0.59], [7.43, 11.43, 1.73], [0.37, 1.79, 6.57], [3.64, 3.94, 0.5], [4.34, 0.17, 3.44], [1.82, 1.77, 0.15], [6.01, 6.19, 1.52], [0.91, 0.12, 2.91], [0.87, 7.79, 7.65], [8.16, 4.38, 1.07], [6.76, 5.51, 10.77], [2.64, 1.16, 5.5], [10.17, 11.37, 2.52], [7.69, 7.84, 8.15], [3.77, 3.14, 3.45], [9.44, 11.31, 5.22]], "Te": [[6.22, 7.6, 0.27], [6.52, 0.21, 0.22], [8.99, 4.46, 8.11], [9.82, 6.71, 11.49], [10.79, 11.53, 9.59], [1.15, 0.14, 5.97], [10.45, 9.85, 4.49], [9.13, 3.87, 2.65], [1.85, 0.13, 11.14], [1.95, 3.94, 11.64], [0.27, 6.1, 2.63], [3.5, 2.32, 8.6], [4.54, 5.96, 9.37], [6.7, 3.92, 11.73], [7.4, 9.42, 9.55], [7.89, 10.6, 6.56], [4.08, 1.69, 2.34], [0.97, 10.26, 2.17], [11.05, 1.12, 2.27], [6.14, 7.49, 7.13]]}}, "density": {"method": "The volume that VASP's r²SCAN+rVV10 gave after the learned potential's quench.", "known_error": "It was 4% from the measured density (root mean square) in 45 oxide glasses and dense films.", "g_per_cm3": 6.83}, "thermal_conductivity": {"method": "Calculated by the harmonic theory of Allen and Feldman, in r²SCAN+rVV10 without spin, by our plane-wave PAW DFT code. That relaxed the cell's atoms again at its volume, to 0.003 eV/Å, and found its force constants by perturbation theory, at 500 eV and Γ. They were interpolated to 4×4×4 wavevectors, with the long-ranged forces of the Born charges. A mode's diffusivity sums its couplings to the others by the heat flux, and we gave that sum's delta function a Gaussian's standard deviation of 0.82 meV, which is four spacings of the lower half of the modes. The modes have Bose–Einstein statistics, and the structure is frozen at every temperature. Anharmonicity, the long free paths of sound waves, any electrons' heat and a film's interfaces are left out.", "known_error": "It usually reads low, and it failed its check on films. For about 55 bulk oxide glasses at room temperature, it gave a median 0.8 of the measured value, and 0.65 to 1.1 for eight in ten. About a quarter of those were measured as diffusivities, which we multiplied by our own heat capacities. For 19 oxide and nitride films the median was 0.8 too, but that range was 0.5 to 1.6, and it predicted the changes between one laboratory's films no better than assuming none. In–Zn and In–Ga–Zn oxides read 0.45 to 0.75, and no oxide of Hf or Zr could be checked. Other temperatures are nearly unchecked, and the cold values can be much lower still, as Si₃N₄'s was at 100 K.", "cautions": ["Some of these results are doubtful; see the notes after them."], "at_300_k_w_per_m_k": 0.475, "along_x_y_and_z_at_300_k_w_per_m_k": [0.483, 0.455, 0.485], "by_temperature_w_per_m_k": {"100 K": 0.276, "150 K": 0.353, "200 K": 0.408, "250 K": 0.447, "300 K": 0.475, "400 K": 0.509, "500 K": 0.528, "600 K": 0.539}, "notes_on_the_results": {"cautions": ["In this cell, some interpolated modes away from Γ are imaginary, and are left out."]}}, "dielectric_response": {"method": "Perturbation theory in r²SCAN+rVV10 by our DFT code, on a shifted 2×2×2 mesh, with the ions' part from the harmonic modes at Γ. One soft mode can dominate that part in a cell.", "known_error": "These weren't themselves checked against measurements. In 356 oxide cells both constants were a median 2% above those of a method in VASP, whose static constant erred by about 25% against measured oxides. That one was 1.6 to 1.8 times too high for five of nine films with much La or Zr, and only 0.4 to 0.6 of the four highest measured constants, those of Nb₂O₅, SrTa₂O₆, LaLuO₃ and a bismuth borate.", "electronic_dielectric_constant": 4.76, "static_dielectric_constant": 25.7, "mean_born_charges_e": {"Bi": 4.31, "O": -2.33, "Te": 4.02}}, "run_times": ["r²SCAN+rVV10 relaxation, perturbation theory with a field and Allen–Feldman sums in our DFT code (100 atoms): 861 s on 16 vCPUs (AMD EPYC)."]}